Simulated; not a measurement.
{"material": "amorphous Mg₀.₇Ba₀.₃O₁ on GaN", "family": "amorphous insulators on GaN and silicon carbide", "design": {"channel": "GaN", "host": "Mg", "guest": "Ba", "share": 0.3, "nitrogen": 0}, "what": "one periodic stack of amorphous Mg₀.₇Ba₀.₃O₁ and GaN(0001), with two interfaces", "formula": "Ba18Ga120Mg42H18N120O69", "method": "Quenched from the melt with the learned potential PET-MAD, and partly relaxed in r²SCAN with the channel's inner planes held. The barriers use this stack's line-up, HSE06 edges for the channel, and dielectric-dependent PBE0 edges for the vibrating glass. The channel is two mirrored halves, whose backs are capped with hydrogen and face each other across a gap.", "check_against_measurements": {"summary": "Barriers for holes were compared with 18 photoemission values from three groups, mostly of simple oxides on GaN. A change of insulator within one group's values was 0.63 eV off, against 1.03 eV for predicting no change, but among the metal oxides alone it was hardly better than predicting no change. Barriers for electrons failed the same check (1.6 eV off, no better than no change), and oxynitrides, the interface's own dipole and the other properties are unchecked.", "properties": {"barrier for holes": {"bar": "missed, with an error in a change of 0.63 eV, where 0.5 was allowed and predicting no change gives 1.03", "least_change_taken_as_resolved": "0.65 eV"}}, "failed": {"barrier for electrons": "an error in a change of 1.63 eV, against a bar of 0.50 and 1.60 for predicting no change"}}, "known_limit": "Against 12 measured cases on GaN and SiC, ten of this method's conduction edges were within about 0.8 eV, as often high as low. MgO's was about 3 eV too low, and that of an oxide of Al and Ti 1.5 eV too high. So a change in the barrier for electrons between insulators was no better than predicting none.", "caveats": ["By our own rule, a cell is partly crystallised if its cations' strongest Bragg peak is over half a perfect crystal's. Glassy ones have 0.15 to 0.4 of it, and some lie between.", "The hybrid's gaps of these glasses can miss those of real films by about 2 eV either way. Silica's is 9.9 eV against a measured 8.9 (Afanas'ev and Stesmans, 2000), and MgO's barriers on GaN are 2.3 eV for holes and 0.1 for electrons, against a measured 1.2 and 2.8 (Supardan and colleagues, 2019)."], "why_null": "On GaN, this method put the conduction edge about 3 eV too low for MgO, and 1.5 eV too high for an oxide of Al and Ti, so it gives no barrier for electrons for insulators like those.", "against_photoemission": "This very pair wasn't compared. In the check's MgO on GaN, the insulator's conduction edge over the channel's valence edge is 2.91 eV below one group's measured value, and the barrier for holes is 1.12 eV above one group's measured value. This design may miss by another amount.", "quench_ps": 13.8, "partly_crystallised": false, "strongest_bragg_peak_of_the_cations": 0.185, "barriers_ev": {"electrons": null, "holes": 0.683}, "r2scan_gap_at_one_k_point_ev": 2.001, "largest_force_left_ev_angstrom": 0.101, "structure_from_learned_potential": {"lattice_angstrom": [[9.567, 5.524, 0.0], [-9.567, 5.524, 0.0], [0.0, 0.0, 49.916]], "sites_fractional": [["Ga", 0.0057, 0.5005, 0.5624], ["Ga", 0.161, 0.8312, 0.5642], ["Ga", 0.0023, 0.0034, 0.5634], ["Ga", 0.1678, 0.331, 0.5633], ["Ga", 0.3361, 0.6727, 0.563], ["Ga", 0.3375, 0.1687, 0.5617], ["Ga", 0.4992, 0.5025, 0.5521], ["Ga", 0.6681, 0.8416, 0.5644], ["Ga", 0.498, 0.0012, 0.563], ["Ga", 0.6699, 0.3357, 0.5609], ["Ga", 0.8327, 0.6684, 0.5619], ["Ga", 0.8381, 0.1689, 0.5612], ["N", 0.168, 0.6686, 0.5494], ["N", 0.3305, 0.9978, 0.55], ["N", 0.1697, 0.1679, 0.5494], ["N", 0.3312, 0.5021, 0.5491], ["N", 0.5022, 0.8371, 0.5498], ["N", 0.503, 0.3363, 0.5478], ["N", 0.6666, 0.6724, 0.5494], ["N", 0.8357, 0.0007, 0.5491], ["N", 0.6657, 0.1658, 0.5491], ["N", 0.8382, 0.5033, 0.5494], ["N", 0.999, 0.8353, 0.5495], ["N", 0.0056, 0.3359, 0.5489], ["Ga", 0.1665, 0.6673, 0.5105], ["Ga", 0.3326, 0.9985, 0.5106], ["Ga", 0.1664, 0.1664, 0.5105], ["Ga", 0.3293, 0.5001, 0.5092], ["Ga", 0.5007, 0.8341, 0.5107], ["Ga", 0.5002, 0.3309, 0.5085], ["Ga", 0.67, 0.671, 0.5093], ["Ga", 0.8341, 0.0001, 0.5104], ["Ga", 0.6663, 0.1655, 0.5101], ["Ga", 0.8348, 0.5007, 0.5102], ["Ga", 0.0011, 0.8346, 0.5106], ["Ga", 0.0006, 0.3338, 0.5101], ["N", 0.0, 0.5, 0.4972], ["N", 0.1667, 0.8333, 0.4972], ["N", 0.0, 0.0, 0.4972], ["N", 0.1667, 0.3333, 0.4972], ["N", 0.3333, 0.6667, 0.4972], ["N", 0.3333, 0.1667, 0.4972], ["N", 0.5, 0.5, 0.4972], ["N", 0.6667, 0.8333, 0.4972], ["N", 0.5, 0.0, 0.4972], ["N", 0.6667, 0.3333, 0.4972], ["N", 0.8333, 0.6667, 0.4972], ["N", 0.8333, 0.1667, 0.4972], ["Ga", 0.0, 0.5, 0.458], ["Ga", 0.1667, 0.8333, 0.458], ["Ga", 0.0, 0.0, 0.458], ["Ga", 0.1667, 0.3333, 0.458], ["Ga", 0.3333, 0.6667, 0.458], ["Ga", 0.3333, 0.1667, 0.458], ["Ga", 0.5, 0.5, 0.458], ["Ga", 0.6667, 0.8333, 0.458], ["Ga", 0.5, 0.0, 0.458], ["Ga", 0.6667, 0.3333, 0.458], ["Ga", 0.8333, 0.6667, 0.458], ["Ga", 0.8333, 0.1667, 0.458], ["N", 0.1667, 0.6667, 0.4452], ["N", 0.3333, 1.0, 0.4452], ["N", 0.1667, 0.1667, 0.4452], ["N", 0.3333, 0.5, 0.4452], ["N", 0.5, 0.8333, 0.4452], ["N", 0.5, 0.3333, 0.4452], ["N", 0.6667, 0.6667, 0.4452], ["N", 0.8333, 1.0, 0.4452], ["N", 0.6667, 0.1667, 0.4452], ["N", 0.8333, 0.5, 0.4452], ["N", 0.0, 0.8333, 0.4452], ["N", 1.0, 0.3333, 0.4452], ["Ga", 0.1667, 0.6667, 0.406], ["Ga", 0.3333, 1.0, 0.406], ["Ga", 0.1667, 0.1667, 0.406], ["Ga", 0.3333, 0.5, 0.406], ["Ga", 0.5, 0.8333, 0.406], ["Ga", 0.5, 0.3333, 0.406], ["Ga", 0.6667, 0.6667, 0.406], ["Ga", 0.8333, 1.0, 0.406], ["Ga", 0.6667, 0.1667, 0.406], ["Ga", 0.8333, 0.5, 0.406], ["Ga", 0.0, 0.8333, 0.406], ["Ga", 1.0, 0.3333, 0.406], ["N", 0.0, 0.5, 0.3932], ["N", 0.1667, 0.8333, 0.3932], ["N", 0.0, 0.0, 0.3932], ["N", 0.1667, 0.3333, 0.3932], ["N", 0.3333, 0.6667, 0.3932], ["N", 0.3333, 0.1667, 0.3932], ["N", 0.5, 0.5, 0.3932], ["N", 0.6667, 0.8333, 0.3932], ["N", 0.5, 0.0, 0.3932], ["N", 0.6667, 0.3333, 0.3932], ["N", 0.8333, 0.6667, 0.3932], ["N", 0.8333, 0.1667, 0.3932], ["Ga", 0.0, 0.5, 0.354], ["Ga", 0.1667, 0.8333, 0.354], ["Ga", 0.0, 0.0, 0.354], ["Ga", 0.1667, 0.3333, 0.354], ["Ga", 0.3333, 0.6667, 0.354], ["Ga", 0.3333, 0.1667, 0.354], ["Ga", 0.5, 0.5, 0.354], ["Ga", 0.6667, 0.8333, 0.354], ["Ga", 0.5, 0.0, 0.354], ["Ga", 0.6667, 0.3333, 0.354], ["Ga", 0.8333, 0.6667, 0.354], ["Ga", 0.8333, 0.1667, 0.354], ["N", 0.1667, 0.6667, 0.3411], ["N", 0.3333, 1.0, 0.3411], ["N", 0.1667, 0.1667, 0.3411], ["N", 0.3333, 0.5, 0.3411], ["N", 0.5, 0.8333, 0.3411], ["N", 0.5, 0.3333, 0.3411], ["N", 0.6667, 0.6667, 0.3411], ["N", 0.8333, 1.0, 0.3411], ["N", 0.6667, 0.1667, 0.3411], ["N", 0.8333, 0.5, 0.3411], ["N", 0.0, 0.8333, 0.3411], ["N", 1.0, 0.3333, 0.3411], ["H", 0.3333, 1.0, 0.3207], ["H", 0.1667, 0.1667, 0.3207], ["H", 0.3333, 0.5, 0.3207], ["H", 0.5, 0.8333, 0.3207], ["H", 0.6667, 0.6667, 0.3207], ["H", 0.6667, 0.1667, 0.3207], ["H", 0.8333, 0.5, 0.3207], ["H", 0.0, 0.8333, 0.3207], ["H", 1.0, 0.3333, 0.3207], ["Ga", 0.9988, 0.5017, 0.0081], ["Ga", 0.1643, 0.8365, 0.9976], ["Ga", 0.9993, 0.0006, 0.9968], ["Ga", 0.1718, 0.3329, 0.9986], ["Ga", 0.3314, 0.6632, 0.9985], ["Ga", 0.3364, 0.1671, 0.9973], ["Ga", 0.5035, 0.5032, 0.9993], ["Ga", 0.6676, 0.836, 0.9998], ["Ga", 0.4975, 0.9963, 0.0103], ["Ga", 0.6676, 0.3368, 0.998], ["Ga", 0.834, 0.6697, 0.9987], ["Ga", 0.8345, 0.1658, 0.0005], ["N", 0.1676, 0.6703, 0.0123], ["N", 0.3308, 0.9992, 0.0129], ["N", 0.1672, 0.1637, 0.0117], ["N", 0.3354, 0.5013, 0.0128], ["N", 0.4965, 0.8284, 0.0141], ["N", 0.5016, 0.3349, 0.0123], ["N", 0.6681, 0.6693, 0.0128], ["N", 0.835, 0.0007, 0.0131], ["N", 0.6657, 0.1679, 0.013], ["N", 0.8316, 0.5009, 0.0135], ["N", 0.0005, 0.8353, 0.0121], ["N", 0.0028, 0.3349, 0.0128], ["Ga", 0.1696, 0.67, 0.0523], ["Ga", 0.3296, 0.0005, 0.0526], ["Ga", 0.1662, 0.1654, 0.0508], ["Ga", 0.3339, 0.4997, 0.0515], ["Ga", 0.5001, 0.8296, 0.0532], ["Ga", 0.4996, 0.3334, 0.0512], ["Ga", 0.6667, 0.6665, 0.0516], ["Ga", 0.8343, 0.9992, 0.0517], ["Ga", 0.6696, 0.1702, 0.0528], ["Ga", 0.8308, 0.5006, 0.0528], ["Ga", 0.9996, 0.8341, 0.051], ["Ga", 0.0013, 0.3317, 0.0526], ["N", 0.0, 0.5, 0.0649], ["N", 0.1667, 0.8333, 0.0649], ["N", 0.0, 0.0, 0.0649], ["N", 0.1667, 0.3333, 0.0649], ["N", 0.3333, 0.6667, 0.0649], ["N", 0.3333, 0.1667, 0.0649], ["N", 0.5, 0.5, 0.0649], ["N", 0.6667, 0.8333, 0.0649], ["N", 0.5, 0.0, 0.0649], ["N", 0.6667, 0.3333, 0.0649], ["N", 0.8333, 0.6667, 0.0649], ["N", 0.8333, 0.1667, 0.0649], ["Ga", 0.0, 0.5, 0.1041], ["Ga", 0.1667, 0.8333, 0.1041], ["Ga", 0.0, 0.0, 0.1041], ["Ga", 0.1667, 0.3333, 0.1041], ["Ga", 0.3333, 0.6667, 0.1041], ["Ga", 0.3333, 0.1667, 0.1041], ["Ga", 0.5, 0.5, 0.1041], ["Ga", 0.6667, 0.8333, 0.1041], ["Ga", 0.5, 0.0, 0.1041], ["Ga", 0.6667, 0.3333, 0.1041], ["Ga", 0.8333, 0.6667, 0.1041], ["Ga", 0.8333, 0.1667, 0.1041], ["N", 0.1667, 0.6667, 0.1169], ["N", 0.3333, 1.0, 0.1169], ["N", 0.1667, 0.1667, 0.1169], ["N", 0.3333, 0.5, 0.1169], ["N", 0.5, 0.8333, 0.1169], ["N", 0.5, 0.3333, 0.1169], ["N", 0.6667, 0.6667, 0.1169], ["N", 0.8333, 1.0, 0.1169], ["N", 0.6667, 0.1667, 0.1169], ["N", 0.8333, 0.5, 0.1169], ["N", 0.0, 0.8333, 0.1169], ["N", 1.0, 0.3333, 0.1169], ["Ga", 0.1667, 0.6667, 0.1561], ["Ga", 0.3333, 1.0, 0.1561], ["Ga", 0.1667, 0.1667, 0.1561], ["Ga", 0.3333, 0.5, 0.1561], ["Ga", 0.5, 0.8333, 0.1561], ["Ga", 0.5, 0.3333, 0.1561], ["Ga", 0.6667, 0.6667, 0.1561], ["Ga", 0.8333, 1.0, 0.1561], ["Ga", 0.6667, 0.1667, 0.1561], ["Ga", 0.8333, 0.5, 0.1561], ["Ga", 0.0, 0.8333, 0.1561], ["Ga", 1.0, 0.3333, 0.1561], ["N", 0.0, 0.5, 0.1689], ["N", 0.1667, 0.8333, 0.1689], ["N", 0.0, 0.0, 0.1689], ["N", 0.1667, 0.3333, 0.1689], ["N", 0.3333, 0.6667, 0.1689], ["N", 0.3333, 0.1667, 0.1689], ["N", 0.5, 0.5, 0.1689], ["N", 0.6667, 0.8333, 0.1689], ["N", 0.5, 0.0, 0.1689], ["N", 0.6667, 0.3333, 0.1689], ["N", 0.8333, 0.6667, 0.1689], ["N", 0.8333, 0.1667, 0.1689], ["Ga", 0.0, 0.5, 0.2081], ["Ga", 0.1667, 0.8333, 0.2081], ["Ga", 0.0, 0.0, 0.2081], ["Ga", 0.1667, 0.3333, 0.2081], ["Ga", 0.3333, 0.6667, 0.2081], ["Ga", 0.3333, 0.1667, 0.2081], ["Ga", 0.5, 0.5, 0.2081], ["Ga", 0.6667, 0.8333, 0.2081], ["Ga", 0.5, 0.0, 0.2081], ["Ga", 0.6667, 0.3333, 0.2081], ["Ga", 0.8333, 0.6667, 0.2081], ["Ga", 0.8333, 0.1667, 0.2081], ["N", 0.1667, 0.6667, 0.2209], ["N", 0.3333, 1.0, 0.2209], ["N", 0.1667, 0.1667, 0.2209], ["N", 0.3333, 0.5, 0.2209], ["N", 0.5, 0.8333, 0.2209], ["N", 0.5, 0.3333, 0.2209], ["N", 0.6667, 0.6667, 0.2209], ["N", 0.8333, 1.0, 0.2209], ["N", 0.6667, 0.1667, 0.2209], ["N", 0.8333, 0.5, 0.2209], ["N", 0.0, 0.8333, 0.2209], ["N", 1.0, 0.3333, 0.2209], ["H", 0.3333, 1.0, 0.2414], ["H", 0.1667, 0.1667, 0.2414], ["H", 0.3333, 0.5, 0.2414], ["H", 0.5, 0.8333, 0.2414], ["H", 0.6667, 0.6667, 0.2414], ["H", 0.6667, 0.1667, 0.2414], ["H", 0.8333, 0.5, 0.2414], ["H", 0.0, 0.8333, 0.2414], ["H", 1.0, 0.3333, 0.2414], ["O", 0.3714, 0.3354, 0.9112], ["Mg", 0.364, 0.8536, 0.6886], ["Mg", 0.3452, 0.3347, 0.9488], ["O", 0.118, 0.4282, 0.8296], ["Mg", 0.3152, 0.825, 0.6166], ["Ba", 0.9265, 0.4535, 0.7514], ["Mg", 0.2219, 0.31, 0.8867], ["Mg", 0.7039, 0.3252, 0.6631], ["O", 0.9914, 0.7217, 0.7635], ["Ba", 0.0274, 0.9887, 0.7871], ["O", 0.3349, 0.6742, 0.5995], ["O", 0.7289, 0.0371, 0.9148], ["O", 0.3633, 0.1925, 0.5978], ["Mg", 0.3958, 0.9287, 0.8357], ["O", 0.6253, 0.5076, 0.7488], ["Mg", 0.7805, 0.6114, 0.7737], ["Ba", 0.0117, 0.38, 0.9386], ["O", 0.165, 0.8461, 0.9611], ["O", 0.0265, 0.9124, 0.8373], ["O", 0.4905, 0.9987, 0.6013], ["O", 0.5844, 0.5447, 0.6785], ["O", 0.7869, 0.446, 0.7913], ["Mg", 0.2903, 0.401, 0.8281], ["Ba", 0.2815, 0.0532, 0.9126], ["Mg", 0.8646, 0.1177, 0.886], ["Mg", 0.6774, 0.5001, 0.9455], ["O", 0.834, 0.6584, 0.9626], ["Ba", 0.583, 0.0905, 0.9471], ["O", 0.3317, 0.6688, 0.9622], ["O", 0.4298, 0.721, 0.6938], ["O", 0.2754, 0.406, 0.7095], ["O", 0.5117, 0.511, 0.9619], ["O", 0.8673, 0.6784, 0.7024], ["Mg", 0.9136, 0.6065, 0.9002], ["O", 0.7084, 0.3489, 0.7021], ["O", 0.8416, 0.181, 0.5973], ["O", 0.1608, 0.1204, 0.8778], ["O", 0.2308, 0.7666, 0.8177], ["Mg", 0.239, 0.5976, 0.8078], ["Mg", 0.1879, 0.7714, 0.777], ["Mg", 0.6746, 0.0309, 0.6142], ["O", 0.6636, 0.1573, 0.7561], ["O", 0.6645, 0.3376, 0.5972], ["Mg", 0.022, 0.7894, 0.7262], ["O", 0.7015, 0.5277, 0.906], ["Mg", 0.9996, 0.9448, 0.8753], ["O", 0.9715, 0.9776, 0.9604], ["Ba", 0.6877, 0.8298, 0.6915], ["Ba", 0.5188, 0.2795, 0.7803], ["Ba", 0.2363, 0.6553, 0.879], ["O", 0.3623, 0.4785, 0.8651], ["O", 0.6776, 0.6575, 0.8565], ["Ba", 0.0563, 0.1801, 0.7183], ["O", 0.1416, 0.8044, 0.6008], ["O", 0.9414, 0.1384, 0.7633], ["Mg", 0.2319, 0.0911, 0.8439], ["O", 0.5265, 0.2859, 0.6476], ["Ba", 0.8496, 0.2192, 0.8027], ["O", 0.184, 0.3381, 0.9627], ["Mg", 0.9644, 0.6374, 0.6136], ["Mg", 0.7513, 0.0393, 0.7488], ["Mg", 0.6851, 0.5114, 0.7126], ["Ba", 0.1061, 0.9148, 0.6653], ["Mg", 0.5097, 0.1749, 0.6166], ["O", 0.4458, 0.0451, 0.7041], ["O", 0.3814, 0.0635, 0.859], ["Ba", 0.3882, 0.6044, 0.7448], ["O", 0.4276, 0.6099, 0.8105], ["Mg", 0.5592, 0.8726, 0.8983], ["Mg", 0.6439, 0.1556, 0.7154], ["Ba", 0.9921, 0.2132, 0.6431], ["Mg", 0.3571, 0.5331, 0.6796], ["Mg", 0.5053, 0.6587, 0.848], ["Mg", 0.519, 0.9865, 0.7766], ["Mg", 0.6314, 0.7835, 0.7943], ["O", 0.6875, 0.3447, 0.962], ["O", 0.3585, 0.1733, 0.9614], ["O", 0.646, 0.8492, 0.9641], ["O", 0.7303, 0.1894, 0.6421], ["Mg", 0.8141, 0.9975, 0.9474], ["O", 0.1754, 0.5879, 0.7707], ["Mg", 0.8223, 0.3349, 0.6132], ["O", 0.1775, 0.1523, 0.6528], ["O", 0.5581, 0.6968, 0.9086], ["Mg", 0.293, 0.9673, 0.7297], ["O", 0.0125, 0.013, 0.6004], ["Ba", 0.5522, 0.4784, 0.6197], ["O", 0.2897, 0.2334, 0.8156], ["O", 0.7954, 0.1917, 0.8564], ["Mg", 0.8113, 0.8351, 0.8361], ["O", 0.5918, 0.8621, 0.7626], ["O", 0.1314, 0.9986, 0.7228], ["O", 0.8286, 0.1635, 0.9646], ["Mg", 0.984, 0.8188, 0.9455], ["O", 0.5637, 0.054, 0.8143], ["O", 0.4985, 0.8382, 0.8585], ["O", 0.8441, 0.8185, 0.6518], ["O", 0.1862, 0.7798, 0.7118], ["Mg", 0.8431, 0.8479, 0.6139], ["Mg", 0.1946, 0.1631, 0.6135], ["Ba", 0.6255, 0.291, 0.8621], ["O", 0.7819, 0.7386, 0.7991], ["Mg", 0.1946, 0.5037, 0.6147], ["O", 0.9332, 0.5133, 0.8679], ["O", 0.0073, 0.4911, 0.6006], ["O", 0.8187, 0.6706, 0.5986], ["O", 0.7622, 0.955, 0.8151], ["O", 0.3346, 0.9588, 0.7667], ["Mg", 0.6679, 0.9977, 0.8422], ["Ba", 0.0803, 0.5803, 0.6782], ["Ba", 0.392, 0.2534, 0.6881], ["Mg", 0.9806, 0.3689, 0.86], ["Mg", 0.5042, 0.6787, 0.9469], ["O", 0.3937, 0.8707, 0.9152], ["O", 0.9518, 0.8075, 0.9047], ["O", 0.7747, 0.0762, 0.7101], ["O", 0.8556, 0.52, 0.6464], ["O", 0.2647, 0.8111, 0.654], ["Ba", 0.9508, 0.6485, 0.8266], ["O", 0.8192, 0.9331, 0.8723], ["O", 0.0417, 0.3053, 0.8913], ["Mg", 0.2436, 0.7512, 0.9407], ["O", 0.6844, 0.8646, 0.6011], ["Mg", 0.7882, 0.6344, 0.6662], ["Mg", 0.5111, 0.5076, 0.894], ["Mg", 0.7469, 0.7422, 0.8927], ["O", 0.1863, 0.3338, 0.6002], ["O", 0.2007, 0.472, 0.6528], ["O", 0.0821, 0.6254, 0.9188]]}, "structure_after_r2scan": {"lattice_angstrom": [[9.567, 5.524, 0.0], [-9.567, 5.524, 0.0], [0.0, 0.0, 49.916]], "sites_fractional": [["Ga", 0.004, 0.4986, 0.5619], ["Ga", 0.1605, 0.8296, 0.5638], ["Ga", 0.0017, 0.002, 0.5636], ["Ga", 0.1663, 0.3288, 0.5634], ["Ga", 0.3339, 0.6691, 0.5635], ["Ga", 0.3359, 0.1668, 0.5618], ["Ga", 0.4984, 0.5007, 0.5529], ["Ga", 0.6677, 0.8394, 0.5643], ["Ga", 0.4963, 0.998, 0.5629], ["Ga", 0.6687, 0.3329, 0.5611], ["Ga", 0.8324, 0.6663, 0.562], ["Ga", 0.8373, 0.1674, 0.5612], ["N", 0.1675, 0.6669, 0.5492], ["N", 0.3301, 0.9966, 0.5499], ["N", 0.1687, 0.1662, 0.5494], ["N", 0.3304, 0.5001, 0.5493], ["N", 0.5006, 0.8338, 0.55], ["N", 0.5022, 0.3346, 0.548], ["N", 0.6662, 0.6706, 0.5495], ["N", 0.8351, 0.9992, 0.5492], ["N", 0.6644, 0.1634, 0.549], ["N", 0.8362, 0.5009, 0.5492], ["N", 0.9981, 0.8339, 0.5495], ["N", 0.0045, 0.3339, 0.5488], ["Ga", 0.1666, 0.6672, 0.5106], ["Ga", 0.3325, 0.9984, 0.5107], ["Ga", 0.1661, 0.1662, 0.5105], ["Ga", 0.3294, 0.5, 0.5095], ["Ga", 0.5004, 0.8337, 0.5108], ["Ga", 0.5002, 0.3309, 0.5088], ["Ga", 0.6697, 0.6706, 0.5095], ["Ga", 0.8341, 1.0, 0.5105], ["Ga", 0.6661, 0.1652, 0.5102], ["Ga", 0.8345, 0.5005, 0.5102], ["Ga", 0.0009, 0.8345, 0.5107], ["Ga", 0.0005, 0.3335, 0.5101], ["N", 0.0, 0.5, 0.4972], ["N", 0.1667, 0.8333, 0.4972], ["N", 0.0, 0.0, 0.4972], ["N", 0.1667, 0.3333, 0.4972], ["N", 0.3333, 0.6667, 0.4972], ["N", 0.3333, 0.1667, 0.4972], ["N", 0.5, 0.5, 0.4972], ["N", 0.6667, 0.8333, 0.4972], ["N", 0.5, 0.0, 0.4972], ["N", 0.6667, 0.3333, 0.4972], ["N", 0.8333, 0.6667, 0.4972], ["N", 0.8333, 0.1667, 0.4972], ["Ga", 0.0, 0.5, 0.458], ["Ga", 0.1667, 0.8333, 0.458], ["Ga", 0.0, 0.0, 0.458], ["Ga", 0.1667, 0.3333, 0.458], ["Ga", 0.3333, 0.6667, 0.458], ["Ga", 0.3333, 0.1667, 0.458], ["Ga", 0.5, 0.5, 0.458], ["Ga", 0.6667, 0.8333, 0.458], ["Ga", 0.5, 0.0, 0.458], ["Ga", 0.6667, 0.3333, 0.458], ["Ga", 0.8333, 0.6667, 0.458], ["Ga", 0.8333, 0.1667, 0.458], ["N", 0.1667, 0.6667, 0.4452], ["N", 0.3333, 1.0, 0.4452], ["N", 0.1667, 0.1667, 0.4452], ["N", 0.3333, 0.5, 0.4452], ["N", 0.5, 0.8333, 0.4452], ["N", 0.5, 0.3333, 0.4452], ["N", 0.6667, 0.6667, 0.4452], ["N", 0.8333, 1.0, 0.4452], ["N", 0.6667, 0.1667, 0.4452], ["N", 0.8333, 0.5, 0.4452], ["N", 0.0, 0.8333, 0.4452], ["N", 1.0, 0.3333, 0.4452], ["Ga", 0.1667, 0.6667, 0.406], ["Ga", 0.3333, 1.0, 0.406], ["Ga", 0.1667, 0.1667, 0.406], ["Ga", 0.3333, 0.5, 0.406], ["Ga", 0.5, 0.8333, 0.406], ["Ga", 0.5, 0.3333, 0.406], ["Ga", 0.6667, 0.6667, 0.406], ["Ga", 0.8333, 1.0, 0.406], ["Ga", 0.6667, 0.1667, 0.406], ["Ga", 0.8333, 0.5, 0.406], ["Ga", 0.0, 0.8333, 0.406], ["Ga", 1.0, 0.3333, 0.406], ["N", 0.0, 0.5, 0.3932], ["N", 0.1667, 0.8333, 0.3932], ["N", 0.0, 0.0, 0.3932], ["N", 0.1667, 0.3333, 0.3932], ["N", 0.3333, 0.6667, 0.3932], ["N", 0.3333, 0.1667, 0.3932], ["N", 0.5, 0.5, 0.3932], ["N", 0.6667, 0.8333, 0.3932], ["N", 0.5, 0.0, 0.3932], ["N", 0.6667, 0.3333, 0.3932], ["N", 0.8333, 0.6667, 0.3932], ["N", 0.8333, 0.1667, 0.3932], ["Ga", 0.0, 0.5, 0.354], ["Ga", 0.1667, 0.8333, 0.354], ["Ga", 0.0, 0.0, 0.354], ["Ga", 0.1667, 0.3333, 0.354], ["Ga", 0.3333, 0.6667, 0.354], ["Ga", 0.3333, 0.1667, 0.354], ["Ga", 0.5, 0.5, 0.354], ["Ga", 0.6667, 0.8333, 0.354], ["Ga", 0.5, 0.0, 0.354], ["Ga", 0.6667, 0.3333, 0.354], ["Ga", 0.8333, 0.6667, 0.354], ["Ga", 0.8333, 0.1667, 0.354], ["N", 0.1667, 0.6667, 0.3411], ["N", 0.3333, 1.0, 0.3411], ["N", 0.1667, 0.1667, 0.3411], ["N", 0.3333, 0.5, 0.3411], ["N", 0.5, 0.8333, 0.3411], ["N", 0.5, 0.3333, 0.3411], ["N", 0.6667, 0.6667, 0.3411], ["N", 0.8333, 1.0, 0.3411], ["N", 0.6667, 0.1667, 0.3411], ["N", 0.8333, 0.5, 0.3411], ["N", 0.0, 0.8333, 0.3411], ["N", 1.0, 0.3333, 0.3411], ["H", 0.3333, 1.0, 0.3207], ["H", 0.1667, 0.1667, 0.3207], ["H", 0.3333, 0.5, 0.3207], ["H", 0.5, 0.8333, 0.3207], ["H", 0.6667, 0.6667, 0.3207], ["H", 0.6667, 0.1667, 0.3207], ["H", 0.8333, 0.5, 0.3207], ["H", 0.0, 0.8333, 0.3207], ["H", 1.0, 0.3333, 0.3207], ["Ga", 0.9986, 0.5017, 0.0076], ["Ga", 0.1639, 0.8361, 0.9978], ["Ga", 0.9985, 0.9997, 0.9968], ["Ga", 0.1714, 0.3327, 0.9983], ["Ga", 0.3312, 0.6629, 0.9986], ["Ga", 0.3358, 0.1666, 0.9973], ["Ga", 0.5027, 0.5022, 0.9994], ["Ga", 0.6673, 0.8348, 0.9998], ["Ga", 0.4974, 0.9963, 0.0101], ["Ga", 0.6672, 0.3364, 0.998], ["Ga", 0.8341, 0.6693, 0.9989], ["Ga", 0.8333, 0.1643, 0.0005], ["N", 0.1676, 0.6699, 0.0124], ["N", 0.3306, 0.9989, 0.013], ["N", 0.1667, 0.1635, 0.0116], ["N", 0.3349, 0.5007, 0.0128], ["N", 0.4967, 0.8286, 0.014], ["N", 0.5013, 0.3343, 0.0124], ["N", 0.6678, 0.6685, 0.0128], ["N", 0.8344, 0.9997, 0.0132], ["N", 0.6657, 0.1679, 0.0131], ["N", 0.8314, 0.5005, 0.0135], ["N", 0.0004, 0.8351, 0.0123], ["N", 0.0022, 0.3344, 0.0126], ["Ga", 0.1693, 0.6698, 0.0521], ["Ga", 0.3295, 0.0006, 0.0525], ["Ga", 0.166, 0.1653, 0.0506], ["Ga", 0.3338, 0.4995, 0.0514], ["Ga", 0.5001, 0.8296, 0.053], ["Ga", 0.4996, 0.3335, 0.0511], ["Ga", 0.6667, 0.6664, 0.0515], ["Ga", 0.8343, 0.999, 0.0516], ["Ga", 0.6694, 0.1702, 0.0526], ["Ga", 0.8308, 0.5006, 0.0525], ["Ga", 0.9994, 0.8341, 0.051], ["Ga", 0.0014, 0.3318, 0.0523], ["N", 0.0, 0.5, 0.0649], ["N", 0.1667, 0.8333, 0.0649], ["N", 0.0, 0.0, 0.0649], ["N", 0.1667, 0.3333, 0.0649], ["N", 0.3333, 0.6667, 0.0649], ["N", 0.3333, 0.1667, 0.0649], ["N", 0.5, 0.5, 0.0649], ["N", 0.6667, 0.8333, 0.0649], ["N", 0.5, 0.0, 0.0649], ["N", 0.6667, 0.3333, 0.0649], ["N", 0.8333, 0.6667, 0.0649], ["N", 0.8333, 0.1667, 0.0649], ["Ga", 0.0, 0.5, 0.1041], ["Ga", 0.1667, 0.8333, 0.1041], ["Ga", 0.0, 0.0, 0.1041], ["Ga", 0.1667, 0.3333, 0.1041], ["Ga", 0.3333, 0.6667, 0.1041], ["Ga", 0.3333, 0.1667, 0.1041], ["Ga", 0.5, 0.5, 0.1041], ["Ga", 0.6667, 0.8333, 0.1041], ["Ga", 0.5, 0.0, 0.1041], ["Ga", 0.6667, 0.3333, 0.1041], ["Ga", 0.8333, 0.6667, 0.1041], ["Ga", 0.8333, 0.1667, 0.1041], ["N", 0.1667, 0.6667, 0.1169], ["N", 0.3333, 1.0, 0.1169], ["N", 0.1667, 0.1667, 0.1169], ["N", 0.3333, 0.5, 0.1169], ["N", 0.5, 0.8333, 0.1169], ["N", 0.5, 0.3333, 0.1169], ["N", 0.6667, 0.6667, 0.1169], ["N", 0.8333, 1.0, 0.1169], ["N", 0.6667, 0.1667, 0.1169], ["N", 0.8333, 0.5, 0.1169], ["N", 0.0, 0.8333, 0.1169], ["N", 1.0, 0.3333, 0.1169], ["Ga", 0.1667, 0.6667, 0.1561], ["Ga", 0.3333, 1.0, 0.1561], ["Ga", 0.1667, 0.1667, 0.1561], ["Ga", 0.3333, 0.5, 0.1561], ["Ga", 0.5, 0.8333, 0.1561], ["Ga", 0.5, 0.3333, 0.1561], ["Ga", 0.6667, 0.6667, 0.1561], ["Ga", 0.8333, 1.0, 0.1561], ["Ga", 0.6667, 0.1667, 0.1561], ["Ga", 0.8333, 0.5, 0.1561], ["Ga", 0.0, 0.8333, 0.1561], ["Ga", 1.0, 0.3333, 0.1561], ["N", 0.0, 0.5, 0.1689], ["N", 0.1667, 0.8333, 0.1689], ["N", 0.0, 0.0, 0.1689], ["N", 0.1667, 0.3333, 0.1689], ["N", 0.3333, 0.6667, 0.1689], ["N", 0.3333, 0.1667, 0.1689], ["N", 0.5, 0.5, 0.1689], ["N", 0.6667, 0.8333, 0.1689], ["N", 0.5, 0.0, 0.1689], ["N", 0.6667, 0.3333, 0.1689], ["N", 0.8333, 0.6667, 0.1689], ["N", 0.8333, 0.1667, 0.1689], ["Ga", 0.0, 0.5, 0.2081], ["Ga", 0.1667, 0.8333, 0.2081], ["Ga", 0.0, 0.0, 0.2081], ["Ga", 0.1667, 0.3333, 0.2081], ["Ga", 0.3333, 0.6667, 0.2081], ["Ga", 0.3333, 0.1667, 0.2081], ["Ga", 0.5, 0.5, 0.2081], ["Ga", 0.6667, 0.8333, 0.2081], ["Ga", 0.5, 0.0, 0.2081], ["Ga", 0.6667, 0.3333, 0.2081], ["Ga", 0.8333, 0.6667, 0.2081], ["Ga", 0.8333, 0.1667, 0.2081], ["N", 0.1667, 0.6667, 0.2209], ["N", 0.3333, 1.0, 0.2209], ["N", 0.1667, 0.1667, 0.2209], ["N", 0.3333, 0.5, 0.2209], ["N", 0.5, 0.8333, 0.2209], ["N", 0.5, 0.3333, 0.2209], ["N", 0.6667, 0.6667, 0.2209], ["N", 0.8333, 1.0, 0.2209], ["N", 0.6667, 0.1667, 0.2209], ["N", 0.8333, 0.5, 0.2209], ["N", 0.0, 0.8333, 0.2209], ["N", 1.0, 0.3333, 0.2209], ["H", 0.3333, 1.0, 0.2414], ["H", 0.1667, 0.1667, 0.2414], ["H", 0.3333, 0.5, 0.2414], ["H", 0.5, 0.8333, 0.2414], ["H", 0.6667, 0.6667, 0.2414], ["H", 0.6667, 0.1667, 0.2414], ["H", 0.8333, 0.5, 0.2414], ["H", 0.0, 0.8333, 0.2414], ["H", 1.0, 0.3333, 0.2414], ["O", 0.3686, 0.3309, 0.911], ["Mg", 0.3531, 0.8359, 0.6875], ["Mg", 0.3436, 0.3314, 0.9486], ["O", 0.109, 0.4069, 0.8295], ["Mg", 0.3089, 0.8163, 0.617], ["Ba", 0.8883, 0.4199, 0.7527], ["Mg", 0.2165, 0.3053, 0.887], ["Mg", 0.6986, 0.3097, 0.6631], ["O", 0.9809, 0.7083, 0.7649], ["Ba", 0.0082, 0.9545, 0.7862], ["O", 0.3265, 0.664, 0.6], ["O", 0.7225, 0.0314, 0.915], ["O", 0.3603, 0.1887, 0.5978], ["Mg", 0.3824, 0.9137, 0.8356], ["O", 0.6498, 0.4738, 0.7479], ["Mg", 0.7718, 0.59, 0.7762], ["Ba", 0.0025, 0.3729, 0.9385], ["O", 0.164, 0.8445, 0.9615], ["O", 0.0181, 0.9051, 0.8369], ["O", 0.4858, 0.9904, 0.6011], ["O", 0.6035, 0.5257, 0.6787], ["O", 0.7685, 0.423, 0.7967], ["Mg", 0.2916, 0.3947, 0.8287], ["Ba", 0.2851, 0.0531, 0.9108], ["Mg", 0.8564, 0.1091, 0.886], ["Mg", 0.6772, 0.5004, 0.9458], ["O", 0.8354, 0.6572, 0.963], ["Ba", 0.578, 0.0874, 0.9472], ["O", 0.3311, 0.6681, 0.9624], ["O", 0.4168, 0.701, 0.6905], ["O", 0.2585, 0.3931, 0.7093], ["O", 0.51, 0.5084, 0.9621], ["O", 0.8842, 0.6627, 0.7008], ["Mg", 0.9109, 0.6012, 0.901], ["O", 0.7331, 0.3359, 0.7016], ["O", 0.8374, 0.1774, 0.5971], ["O", 0.1575, 0.1177, 0.8767], ["O", 0.219, 0.7496, 0.8184], ["Mg", 0.2253, 0.5794, 0.8083], ["Mg", 0.1755, 0.7537, 0.7781], ["Mg", 0.6709, 0.025, 0.6138], ["O", 0.6604, 0.1409, 0.7556], ["O", 0.6604, 0.3288, 0.5974], ["Mg", 0.0238, 0.7722, 0.7274], ["O", 0.703, 0.5334, 0.907], ["Mg", 0.9961, 0.9405, 0.8752], ["O", 0.9678, 0.974, 0.9606], ["Ba", 0.6728, 0.8046, 0.6907], ["Ba", 0.5047, 0.2567, 0.7807], ["Ba", 0.2287, 0.6455, 0.88], ["O", 0.3545, 0.4748, 0.8656], ["O", 0.6678, 0.6499, 0.8573], ["Ba", 0.0456, 0.158, 0.7184], ["O", 0.1407, 0.8014, 0.6001], ["O", 0.9313, 0.1097, 0.7627], ["Mg", 0.2256, 0.0839, 0.8431], ["O", 0.5198, 0.2676, 0.6482], ["Ba", 0.8664, 0.2069, 0.8035], ["O", 0.182, 0.3366, 0.9625], ["Mg", 0.9673, 0.6352, 0.6136], ["Mg", 0.7404, 0.0157, 0.7489], ["Mg", 0.701, 0.4953, 0.7111], ["Ba", 0.108, 0.9126, 0.6671], ["Mg", 0.5033, 0.1653, 0.6162], ["O", 0.443, 0.0312, 0.7031], ["O", 0.3699, 0.0503, 0.8585], ["Ba", 0.357, 0.6081, 0.7429], ["O", 0.4186, 0.6017, 0.811], ["Mg", 0.5529, 0.8666, 0.8985], ["Mg", 0.6424, 0.1361, 0.7144], ["Ba", 0.9761, 0.1887, 0.6433], ["Mg", 0.3126, 0.5106, 0.6784], ["Mg", 0.4973, 0.6537, 0.8487], ["Mg", 0.5147, 0.9751, 0.7775], ["Mg", 0.6139, 0.7629, 0.7946], ["O", 0.6885, 0.3442, 0.962], ["O", 0.3587, 0.1716, 0.9615], ["O", 0.644, 0.8442, 0.9641], ["O", 0.7269, 0.1775, 0.6421], ["Mg", 0.8101, 0.9927, 0.9471], ["O", 0.1535, 0.5658, 0.7717], ["Mg", 0.8207, 0.3324, 0.6139], ["O", 0.1818, 0.1534, 0.6535], ["O", 0.552, 0.6914, 0.9086], ["Mg", 0.295, 0.953, 0.73], ["O", 0.0114, 0.0109, 0.6006], ["Ba", 0.56, 0.4715, 0.622], ["O", 0.3059, 0.2343, 0.8161], ["O", 0.7897, 0.1821, 0.8556], ["Mg", 0.8001, 0.8256, 0.8366], ["O", 0.5759, 0.8424, 0.7626], ["O", 0.1309, 0.9814, 0.7222], ["O", 0.8234, 0.1569, 0.9647], ["Mg", 0.9846, 0.8175, 0.9454], ["O", 0.5517, 0.0499, 0.8149], ["O", 0.4897, 0.8316, 0.8586], ["O", 0.8462, 0.8132, 0.6519], ["O", 0.1904, 0.7596, 0.7144], ["Mg", 0.8437, 0.8428, 0.6139], ["Mg", 0.1943, 0.1629, 0.6141], ["Ba", 0.6101, 0.2707, 0.8518], ["O", 0.768, 0.7231, 0.7991], ["Mg", 0.1788, 0.4929, 0.6148], ["O", 0.9396, 0.5115, 0.869], ["O", 0.0018, 0.4873, 0.5995], ["O", 0.8195, 0.6662, 0.5987], ["O", 0.7442, 0.9383, 0.8149], ["O", 0.3277, 0.9409, 0.7674], ["Mg", 0.6558, 0.9893, 0.8417], ["Ba", 0.0486, 0.5558, 0.6819], ["Ba", 0.391, 0.251, 0.689], ["Mg", 0.9743, 0.3599, 0.8604], ["Mg", 0.5014, 0.6748, 0.9468], ["O", 0.3895, 0.8682, 0.9154], ["O", 0.9544, 0.8057, 0.9047], ["O", 0.7653, 0.0476, 0.7099], ["O", 0.8494, 0.5065, 0.6449], ["O", 0.247, 0.7956, 0.6539], ["Ba", 0.9424, 0.6378, 0.8284], ["O", 0.8147, 0.9254, 0.8728], ["O", 0.034, 0.2965, 0.8918], ["Mg", 0.241, 0.7488, 0.941], ["O", 0.6848, 0.861, 0.6011], ["Mg", 0.7975, 0.6294, 0.6654], ["Mg", 0.5104, 0.5021, 0.8933], ["Mg", 0.7432, 0.7356, 0.8934], ["O", 0.1815, 0.3291, 0.6002], ["O", 0.1606, 0.4492, 0.6527], ["O", 0.0777, 0.6182, 0.9203]]}, "definitions": "The barrier for holes is the channel's valence edge less the insulator's, and that for electrons is the insulator's conduction edge less the channel's. By our own rule, the glass's valence edge passes over one filled level for every 20 anions, which in oxides usually puts it 0.2 to 0.7 eV under the highest, and with nitrogen can put it further. Its conduction edge passes over up to as many empty levels that are spread over fewer than ten atoms.", "run_times": ["r²SCAN and HSE06 on the channel's crystal (4 atoms): 11 s on 16 vCPUs (Intel Xeon).", "melt, quench and vibrations of the glass with PET-MAD, 6 runs (114 atoms): 1,290 to 1,494 s each on 4 vCPUs (Intel Xeon).", "r²SCAN relaxation of the glass in the DFT code, 6 runs (114 atoms): 246 to 1,101 s each on 16 vCPUs (Intel Xeon).", "levels of the glass in the DFT code, once with HSE06 and twice with dielectric-dependent PBE0, 6 runs (114 atoms): 448 to 761 s each on 16 vCPUs (Intel Xeon).", "melt and quench of the insulator on the channel with PET-MAD, 10 runs (297 atoms): 540 to 1,644 s each on 16 vCPUs (AMD EPYC, Intel Xeon).", "r²SCAN relaxation of the stack in the DFT code, 10 runs (387 atoms): 394 to 1,120 s each on 16 vCPUs (Intel Xeon)."]}